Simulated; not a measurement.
{"formula": "PrNi3", "space_group": "R-3m", "property": "plasma frequency and Fermi velocity", "method": {"name": "r²SCAN", "program": "Our DFT code and BoltzTraP2 26.3.1", "known_error": "In our tests on 28 metals, its plasma frequencies missed the measured ones by 13% in the median and were mostly too high, most of all in the magnets Fe and FeSn, at 1.7 and 2.6 times the measured."}, "notes": ["BoltzTraP2 interpolated the bands from 826 irreducible k-points. The sums over the Fermi surface are at 300 K, without spin–orbit coupling. The plasma frequency is Drude's, unscreened. All electrons are taken to have one mean free path λ, which isn't calculated. Correlations that make electrons heavier are left out.", "These are the figures of the magnetic order that is given, and can change much with that order.", "The remaining notes are on the crystal's structure and ground state.", "Pr is calculated as trivalent, with its 4f electrons held in the core, so their moment and levels are left out. Its PAW file is pslibrary's, regenerated with an added f projector that was set by agreement with VASP."], "caution": "The crystal's structure or ground state is in some doubt; see the notes after the results.", "structure": {"cell": {"a": 5.025, "c": 24.666}, "sites": [["Pr", "3a", 0, 0, 0], ["Pr", "6c", 0, 0, 0.1385], ["Ni", "3b", 0, 0, 0.5], ["Ni", "6c", 0, 0, 0.3328], ["Ni", "18h", 0.1661, 0.8339, 0.413]], "relaxed_in": "r²SCAN", "starting_structure": "a calculated one from the Materials Project"}, "values": {"plasma_frequency_eV": 2.64, "rms_fermi_velocity_1e5_m_per_s": 2.43, "resistivity_times_mean_free_path_1e-16_ohm_m2": 19.2, "lowest_plasma_frequency_eV": 2.62, "highest_plasma_frequency_eV": 2.65, "resistivity_times_mean_free_path_along_best_axis_1e-16_ohm_m2": 19.0, "resistivity_times_mean_free_path_along_worst_axis_1e-16_ohm_m2": 19.4, "spin_polarisation_of_current_percent": 19}, "ground_state": {"method": "r²SCAN", "program": "our DFT code", "energy_above_hull_meV_per_atom": 6, "magnetic_order_without_4f_moments": "ferromagnetic", "kind_of_order_is_decided_in_this_method": false}, "notes_on_the_results": {"notes": ["The plasma frequency is 2.65 eV in the ab plane and 2.62 along c, with a root mean square of 2.64.", "The resistivity times λ is 19.4 × 10⁻¹⁶ Ω m² in the ab plane and 19.0 along c, with a harmonic mean of 19.2.", "The mean plasma frequency is 2.04 eV for the majority spin and 1.68 eV for the minority spin, which add in squares. In these sums the two spins have 0.23 and 0.45 states per eV and atom, with root-mean-square velocities of 3.20 and 1.90 × 10⁵ m/s. With one relaxation time, the current's spin polarisation is 19%, in favour of the majority spin.", "The remaining notes are on the crystal's structure and ground state.", "The magnetic order is undecided, since the lowest states are too close to rank with confidence. DFT often gives a metal weak moments, outside its 4f shells, that the real one lacks, so this one's may not be real."]}, "run_times": {"this_property": ["Our DFT code, r²SCAN single point with band energies, 9 runs (12 atoms, 512 k-points, spin-polarised): from 21 s (bands at 58 k-points) to 59 s (bands at 275 k-points) on 16 vCPUs, summing to 5.9 min.", "BoltzTraP2, band interpolation and Boltzmann transport, 4 runs (12 atoms): from 5 s (18 bands, 58 irreducible k-points) to 10 s (19 bands, 826 irreducible k-points) on 4 vCPUs (Intel Xeon), summing to 27 s.", "Together these used 96 vCPU-minutes."]}}